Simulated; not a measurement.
{"formula": "CsKGeSeS2", "space_group": "C2/m", "property": "electric field gradients and quadrupole couplings", "method": {"name": "r²SCAN+rVV10", "program": "dft", "known_error": "In our tests on 74 crystals, 83 quadrupole couplings of various elements lay typically 10% from the measured ones, and within 25% four times in five, though small ones can be far off."}, "notes": ["The gradients are for atoms at rest. Vzz is the tensor's principal value of largest size. A coupling is the size of eQVzz/h, for the isotope's tabulated quadrupole moment Q (Stone, IAEA, INDC(NDS)-0833, 2021). A site's number counts its element's sites in the structure's order.", "The remaining notes are on the crystal's structure and ground state.", "The gap in r²SCAN+rVV10 is typically 20 to 30% too narrow, by our tests."], "caution": "Some of these results are doubtful; see the notes after them.", "structure": {"cell": {"a": 13.661, "b": 6.949, "c": 9.987, "beta": 127.52}, "sites": [["Cs", "4i", 0.2087, 0, 0.8327], ["K", "4i", 0.422, 0, 0.6365], ["Ge", "4i", 0.1235, 0, 0.1882], ["Se", "4i", 0.1185, 0, 0.4133], ["S", "4g", 0, 0.2412, 0], ["S", "4i", 0.3042, 0, 0.2472]], "relaxed_in": "r²SCAN+rVV10", "starting_structure": "a calculated one from the Open Quantum Materials Database"}, "values": {"sites": {"Cs": {"Vzz_1e21_V_per_m2": 4.33, "asymmetry": 0.09, "isotope": "133Cs", "quadrupole_coupling_size_MHz": 0.359, "highest_NQR_line_MHz": 0.077}, "K": {"Vzz_1e21_V_per_m2": 0.76, "asymmetry": 0.49, "Vzz_axis": "at 50° to its shortest bond (to S)", "isotope": "39K", "quadrupole_coupling_size_MHz": 1.11, "highest_NQR_line_MHz": 0.578}, "Ge": {"Vzz_1e21_V_per_m2": -8.67, "asymmetry": 0.85, "isotope": "73Ge", "quadrupole_coupling_size_MHz": 41.1, "highest_NQR_line_MHz": 6.43}, "Se": {"Vzz_1e21_V_per_m2": 40.2, "asymmetry": 0.14}, "S1": {"Vzz_1e21_V_per_m2": -14.1, "asymmetry": 0.59, "isotope": "33S", "quadrupole_coupling_size_MHz": 23.7, "highest_NQR_line_MHz": 12.5}, "S2": {"Vzz_1e21_V_per_m2": 16.7, "asymmetry": 0.11, "isotope": "33S", "quadrupole_coupling_size_MHz": 28.0, "highest_NQR_line_MHz": 14.0}}}, "ground_state": {"method": "r²SCAN+rVV10", "program": "dft", "energy_above_hull_meV_per_atom": 0, "magnetic_order": "none"}, "notes_on_the_results": {"notes": ["Where the asymmetry is near 1, Vzz's sign and axis say little."]}, "run_times": {"this_property": ["r²SCAN+rVV10 single point with electric field gradients (12 atoms, 108 k-points): 12 s on 16 vCPUs (Intel Xeon)."]}}